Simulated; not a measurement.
{"material": "amorphous Ge₂₇Te₇₃", "nominal_atomic_percent": {"Ge": 27.0, "Te": 73.0}, "how_its_cells_were_made": "A learned potential (a NEP) cooled 6 melts of about 100 atoms (starting temperature 1200 K) at 0.7 to 2.1 K/ps, under 0.3 GPa, and another, PET-MAD, annealed them. VASP, in r²SCAN+rVV10 without spin, then relaxed each glass's atoms and volume at 0 K. The melts were cooled under a load, which was chosen to bring six trial glasses near their measured densities. So fast a quench leaves more disorder than a real glass has, and the composition may really crystallise or unmix.", "cell": "Number 6 of 6. One cell's values scatter about the glass's.", "atoms_in_the_cell": {"Ge": 27, "Te": 73}, "structure": {"method": "A learned potential's quench, last relaxed in r²SCAN+rVV10 by our DFT code.", "cubic_cell_side_angstrom": 15.018, "positions_angstrom": {"Ge": [[2.45, 11.6, 9.36], [14.23, 9.29, 8.76], [4.22, 5.77, 2.87], [4.73, 12.34, 1.49], [8.63, 10.85, 0.08], [8.32, 14.27, 6.44], [6.72, 14.61, 13.48], [4.06, 2.07, 2.55], [13.28, 0.74, 4.36], [10.22, 4.48, 12.93], [2.78, 14.73, 14.0], [4.68, 14.02, 7.24], [0.89, 5.68, 9.43], [10.07, 0.84, 11.52], [14.0, 5.99, 2.55], [0.83, 13.42, 6.52], [14.77, 3.15, 7.13], [14.68, 9.63, 1.3], [0.91, 14.61, 2.17], [3.71, 3.18, 13.84], [1.47, 7.65, 4.04], [6.82, 1.97, 12.48], [3.56, 5.49, 12.8], [5.79, 3.63, 5.75], [10.42, 13.43, 3.21], [12.23, 8.2, 5.13], [6.54, 5.52, 13.89]], "Te": [[7.89, 7.71, 9.74], [14.33, 6.29, 5.22], [5.27, 12.63, 12.39], [1.21, 6.38, 11.96], [3.16, 10.88, 6.96], [9.62, 9.6, 12.72], [7.74, 0.15, 10.65], [12.64, 7.94, 1.46], [1.39, 8.67, 14.61], [3.44, 13.93, 9.8], [11.82, 4.38, 5.53], [13.82, 14.2, 8.16], [6.95, 12.65, 7.92], [10.81, 12.4, 9.59], [0.99, 10.18, 3.47], [6.93, 2.2, 3.75], [8.47, 1.68, 7.42], [13.55, 11.88, 0.51], [1.45, 6.17, 1.77], [9.05, 9.04, 3.34], [0.76, 1.59, 9.09], [13.34, 0.82, 13.97], [11.36, 0.76, 2.63], [10.48, 12.98, 5.79], [6.89, 5.76, 7.83], [10.78, 6.96, 7.12], [5.91, 3.36, 0.27], [5.7, 1.7, 7.76], [1.29, 7.83, 7.91], [12.8, 9.92, 12.58], [0.81, 10.58, 12.63], [11.91, 14.0, 11.63], [14.34, 13.36, 4.25], [4.63, 7.21, 14.51], [9.68, 4.67, 10.38], [13.3, 3.64, 1.64], [3.05, 14.8, 3.79], [1.92, 0.87, 6.26], [0.34, 14.5, 12.66], [5.88, 10.88, 14.47], [8.1, 13.8, 1.98], [13.18, 10.23, 6.6], [8.54, 6.72, 4.88], [11.41, 2.52, 10.09], [1.94, 2.05, 0.37], [12.66, 5.17, 13.62], [9.39, 9.26, 8.0], [8.61, 11.56, 11.0], [13.5, 4.96, 8.9], [6.55, 14.5, 4.54], [11.53, 11.19, 2.36], [3.14, 9.71, 11.02], [14.99, 2.54, 3.59], [10.38, 5.09, 3.35], [5.11, 9.41, 8.45], [2.6, 3.81, 8.81], [2.12, 12.58, 0.73], [9.07, 13.38, 14.27], [7.13, 10.52, 4.72], [3.33, 3.89, 4.64], [4.74, 10.29, 3.34], [9.8, 2.06, 13.88], [5.81, 5.19, 11.39], [4.19, 1.57, 11.86], [5.28, 14.82, 0.82], [12.54, 1.36, 6.82], [14.26, 3.13, 12.68], [14.87, 11.68, 9.78], [4.04, 7.65, 4.76], [8.98, 6.18, 14.5], [13.0, 7.93, 10.67], [6.87, 5.33, 2.88], [4.26, 6.7, 8.35]]}}, "density": {"method": "The volume that VASP's r²SCAN+rVV10 gave after the learned potential's quench.", "known_error": "It was about 4% under the measured density in 32 chalcogenide glasses and films.", "g_per_cm3": 5.53}, "thermal_conductivity": {"method": "Calculated by the harmonic theory of Allen and Feldman, in r²SCAN+rVV10 without spin, by our plane-wave PAW DFT code. That relaxed the cell's atoms again at its volume, to 0.003 eV/Å, and found its force constants by perturbation theory, at 300 eV and Γ. They were interpolated to 4×4×4 wavevectors. The long-ranged forces of the Born charges are left out in this cell, where the filled and empty levels at that k-point, which may be a defect's, lie within 0.5 eV, and the levels there are smeared by 0.05 eV. A mode's diffusivity sums its couplings to the others by the heat flux, and we gave that sum's delta function a Gaussian's standard deviation of 0.28 meV, which is four spacings of the lower half of the modes. The modes have Bose–Einstein statistics, and the structure is frozen at every temperature. Anharmonicity, the long free paths of sound waves, any electrons' heat and a film's interfaces are left out.", "known_error": "It usually reads low, and it failed its check on changes. For about 35 chalcogenide glasses and films at room temperature, it gave a median of about 0.75 of the measured value, and 0.6 to 1.15 for eight in ten. Most bulk selenides read about 0.7, as did Ge₂Sb₂Te₅, the best-measured film, while one laboratory's films and two Te-rich glasses mostly read high. It followed the changes among bulk Ge–Ga–Se glasses, but among like tellurides it did worse than assuming none. Other temperatures are unchecked, and many such glasses soften or crystallise below 600 K.", "cautions": ["Some of these results are doubtful; see the notes after them."], "at_300_k_w_per_m_k": 0.135, "along_x_y_and_z_at_300_k_w_per_m_k": [0.147, 0.131, 0.126], "by_temperature_w_per_m_k": {"100 K": 0.128, "150 K": 0.132, "200 K": 0.133, "250 K": 0.134, "300 K": 0.135, "400 K": 0.135, "500 K": 0.135, "600 K": 0.135}, "notes_on_the_results": {"cautions": ["In this cell, some interpolated modes away from Γ are imaginary, and are left out."]}}, "notes_on_the_results": {"remarks": ["1 of the 6 melts showed Bragg peaks at first, and ended amorphous only when cooled again, faster."]}, "run_times": ["r²SCAN+rVV10 relaxation, perturbation theory and Allen–Feldman sums in our DFT code (100 atoms): 3,377 s on 16 vCPUs (AMD EPYC)."]}